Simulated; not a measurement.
{"formula": "Zr2CS", "space_group": "P6_3/mmc", "property": "electron–phonon coupling and superconductivity", "method": {"name": "Harmonic phonons and their coupling to the electrons by linear response in r²SCAN, without spin–orbit coupling, and then the isotropic Eliashberg equations, with an assumed μ* of 0.13, the conventional value (arXiv:cond-mat/9604124), which we take at the phonons' root mean square energy", "program": "dft", "known_error": "In our tests on 39 superconductors it gave 0.3 to 5.5 times the measured transition temperature, and typically 1.3 times, on 20 its λ was typically 1.5 times the value inferred from experiment, and a few metals that hardly superconduct, or don't, got transitions of up to 12 K."}, "notes": ["The mesh of phonons stands for a supercell 12 Å wide. The electrons' smearing of 0.4 eV, with which the phonons were calculated, can hide a weak charge-density wave. For the sums over the Fermi surface, the phonons and their coupling were interpolated onto a much denser mesh.", "A transition temperature of zero means that none was found down to 0.1 K."], "caution": "Some of these results are doubtful; see the notes after them.", "values": {"electron_phonon_coupling_lambda": 0.16, "lambda_by_the_element_that_moves": {"Zr": 0.09, "C": 0.03, "S": 0.03}, "three_lowest_branches_share_of_lambda_percent": 15, "most_strongly_coupled_share_of_the_zone_that_gives_half_of_lambda_percent": 37, "superconducting_temperature_K": 0.0, "superconducting_temperature_at_other_mu_star_K": {"0.10": 0, "0.16": 0}, "superconducting_temperature_anisotropic_K": 0.0, "sommerfeld_coefficient_with_phonon_enhancement_mJ_per_K2_per_mol_of_formula_units": 1.8, "states_of_both_spins_at_fermi_level_per_eV_per_atom": 0.17, "plasma_energy_eV": 3.3, "root_mean_square_fermi_speed_1e6_m_per_s": 0.62, "coupling_weighted_logarithmic_mean_phonon_energy_meV": 30, "coupling_weighted_root_mean_square_phonon_energy_meV": 39, "lambda_times_mean_square_phonon_energy_meV2": 240, "phonon_energy_below_which_half_of_lambda_lies_meV": 28, "highest_phonon_energy_meV": 71}, "structure": {"cell": {"a": 3.427, "c": 12.2}, "sites": [["Zr", "4f", "1/3", "2/3", 0.6003], ["C", "2a", 0, 0, 0], ["S", "2c", "1/3", "2/3", 0.25]], "relaxed_in": "r²SCAN", "starting_structure": "a measured one from the Crystallography Open Database"}, "ground_state": {"method": "r²SCAN", "program": "dft", "energy_above_hull_meV_per_atom": 0, "magnetic_order": "none"}, "notes_on_the_results": {"notes": ["With an eighth of the points on the mesh for the Fermi surface, λ comes out 4% lower. The full mesh's density of states is within 3% of the converged one. The phonons' own mesh wasn't refined. At q = (0, 0, 0.5) and q = (0.5, 0, 0.5) in the reciprocal axes of the cell that is given, where a distortion would double the primitive cell, the phonons are merely interpolated, so an instability there could be missed."]}, "run_times": {"this_property": ["r²SCAN single point, 2 runs (8 atoms): 5 s (98 k-points) and 10 s (784 k-points) on 4 vCPUs (AMD EPYC).", "r²SCAN relaxation (8 atoms, 363 k-points, 4 steps): 10 s on 4 vCPUs (AMD EPYC).", "r²SCAN DFPT electron–phonon coupling with its ground state, Boltzmann resistivity and Eliashberg equations (8 atoms, 432 k-points, 16-point q-mesh, 8,192-point fine k- and q-mesh): 30 min on 60 vCPUs (Intel Xeon).", "Together these used 30 vCPU-hours."]}}